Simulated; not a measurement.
{"material": "YRh₅ on AlGaN₂(0001)", "family": "contacts to nitride semiconductors", "design": {"semiconductor": "AlGaN2", "face": "(0001)", "contact": "YRh5"}, "name": "YRh₅ on AlGaN₂(0001)", "semiconductor": "AlGaN2", "semiconductor_face": "(0001)", "contact": "YRh5", "contact_structure": "relaxed from COD 1523668", "contact_space_group": "P6/mmm", "spin": "none, so any magnetic order is left out", "terminating_element": null, "segregated_element": null, "method": "Periodic cells of alternating semiconductor and contact, each with two interfaces and its own orientation of the contact, which takes the strain. The learned potential PET-MAD chose each cell's endings and arrangement. Our DFT code then relaxed all but the semiconductor's middle in r²SCAN (PAW, 480 eV). A barrier joins r²SCAN's Fermi level to the bulk's HSE06 band edges through the electrostatic potential in that middle, with spin–orbit coupling in the valence edge. It is the named face's, and the interface energy is the mean of that face's and the opposite one's. The interface energy is against the bulk semiconductor and a bulk supercell of the strained contact that is free to distort, at the chemical potentials given, which are in the middle of any range that is left free, and against the pure element for any added atoms. That supercell has the area in which the cell was searched, and is at least 8 Å thick. The interface energy with no reservoir has each cell at the potentials that favour it least, of those that the two crystals allow with the difference between the two mixed elements held as given. A relaxation has settled once its forces are under 0.12 eV/Å and the next step promises under 0.03 eV, or once they are under 0.35 eV/Å and two steps have gained under 0.03 eV.", "check_against_measurements": {"summary": "This method failed its comparison with measurements on such contacts. Against published electron barriers of 13 contacts on GaN and AlN, it was 1.16 eV off (root mean square), though studies of n-type and p-type layers differ by more than that among themselves. Within one study, the difference between two contacts was 1.00 eV off, which is worse than the 0.42 eV of predicting none. AlGaN₂, BN, most compounds and interface energies are unchecked. That comparison came before the search was made to favour stoichiometric faces, and a rerun of most of its cases was still worse than predicting none. The calculated gaps of GaN and AlN are 3.15 and 5.61 eV, against a measured 3.43 (Liu et al., MRS Proceedings) and 6.02 (Physical Review B 82, 075208, 2010). So these values are this method's, and aren't known to be a real contact's.", "properties": {}}, "notes": ["with one cell, the barrier is that of the arrangement found, and another search could give a different one", "across this face the ordered alloy is a stack of pure planes, and each face is tried with only three of its four endings, so which parent compound's layer the contact meets, and a surplus of up to a plane, needn't be a preference", "on this polar face the barrier is rough, as the potential's slope in the semiconductor's middle is followed in a straight line to the face", "every interface is clean and at 0 K; the search lets the outer 3 to 4 Å of each crystal mix, which for a reactive metal can take up most or all of the contact, as that may be only 11 Å thick", "the search is short and can miss the lowest arrangement, and the barriers have no image lowering or band bending", "the k-mesh is shifted to leave out the zone's centre, so states at a band's very edge aren't sampled; a negative barrier means that the Fermi level lies in the band, and its size is rough", "VASP supplied the band edges' small steps from the k-mesh to the true extrema, and the spin–orbit shift", "the two mixed elements' chemical potentials differ as the energies of formation of AlN and GaN do, or as nearly as the contact allows", "in choosing the cells, any more or less N than a stoichiometric face has was priced at whichever end of the semiconductor's range of chemical potentials favours it least", "AlGaN₂ is an ordered crystal, which stands for the alloy with equal parts", "the search could add or remove outer atoms, so the element that meets the contact needn't be the one that usually ends this face"], "electron_barrier_eV": 2.2, "hole_barrier_eV": 1.98, "hse06_band_gap_eV": 4.18, "interface_energy_J_per_m2": 0.04, "interface_energy_with_no_reservoir_J_per_m2": 0.95, "values_are": "means over the cells", "cells_without_a_result": 0, "barrier_standard_error_eV": 0.27, "barrier_standard_error_is": "from the 0.27 eV by which such a contact's cells usually scatter", "chemical_potentials_against_the_elements_eV": {"Al": -2.6, "Ga": -0.65, "N": -0.65, "Y": -0.98, "Rh": -0.2}, "cells": [{"contact_face": "(0001)", "contact_strains_percent": [5.1, 5.1], "area_angstrom2": 25.7, "formula": "Al12Ga15N27Rh15Y6", "electron_barrier_eV": 2.2, "hole_barrier_eV": 1.98, "interface_energy_J_per_m2": 0.04, "rough_electron_barrier_at_the_opposite_face_eV": 1.05, "k_mesh": [6, 6, 1], "largest_force_eV_per_angstrom": 0.118, "relaxation_settled": true, "thickest_mixed_layer_angstrom": 0.0, "contact_atoms": 21, "contact_atoms_over_3.6_angstrom_from_the_semiconductors": 16, "structure_from_the_learned_potential": {"lattice_angstrom": [[0.0, 5.448, 0.0], [-4.718, -2.724, 0.0], [1.617, -0.735, 38.077]], "species": ["Rh", "Rh", "Rh", "Y", "Rh", "Y", "N", "N", "N", "Ga", "Ga", "Ga", "N", "N", "N", "Al", "Al", "Al", "N", "N", "N", "Ga", "Ga", "Ga", "N", "N", "N", "Al", "Al", "Al", "N", "N", "N", "Ga", "Ga", "Ga", "N", "N", "N", "Al", "Al", "Al", "N", "N", "N", "Ga", "Ga", "Ga", "N", "N", "N", "Al", "Al", "Al", "N", "N", "N", "Ga", "Ga", "Ga", "Y", "Rh", "Y", "Rh", "Rh", "Rh", "Y", "Rh", "Rh", "Rh", "Rh", "Rh", "Y", "Rh", "Rh"], "cartesian_positions_angstrom": [[-0.893, 4.781, -14.675], [-3.216, 0.705, -14.684], [-0.852, 2.011, -14.447], [-3.206, 3.452, -13.299], [-1.801, 0.517, -12.439], [-0.078, 3.522, -12.136], [-0.008, 5.413, -10.648], [-3.166, 0.0, -10.582], [-1.555, 2.735, -10.539], [-3.11, 1.839, -9.86], [-0.009, 1.734, -9.839], [-1.616, -0.899, -9.825], [-3.149, 1.819, -7.912], [-4.712, -0.921, -7.905], [-1.575, -0.899, -7.892], [-1.572, 2.724, -7.318], [-3.149, 0.004, -7.31], [0.002, 5.442, -7.3], [-3.149, 0.002, -5.433], [-0.0, -0.0, -5.427], [-1.573, 2.723, -5.439], [-4.72, -0.907, -4.751], [-1.575, 4.54, -4.753], [-3.144, 1.817, -4.75], [-4.718, -0.908, -2.798], [-1.573, 4.54, -2.798], [-3.145, 1.816, -2.798], [-3.145, 0.0, -2.226], [0.0, 0.0, -2.226], [-1.573, 2.724, -2.226], [-3.145, 0.0, -0.334], [0.0, 0.0, -0.334], [-1.573, 2.724, -0.334], [-4.718, -0.908, 0.334], [-1.573, 4.54, 0.334], [-3.145, 1.816, 0.334], [-4.718, -0.908, 2.3], [-1.573, 4.54, 2.3], [-3.145, 1.816, 2.3], [-3.145, 0.0, 2.872], [0.0, 0.0, 2.872], [-1.573, 2.724, 2.872], [-3.147, 0.001, 4.754], [-0.001, 0.001, 4.79], [-1.574, 2.725, 4.767], [-4.712, -0.889, 5.429], [-1.593, 4.539, 5.426], [-3.134, 1.801, 5.427], [-3.125, 1.789, 7.396], [-4.704, -0.878, 7.4], [-1.607, -0.911, 7.394], [-4.718, -2.726, 7.831], [-1.574, 2.726, 7.962], [-3.144, 0.002, 8.068], [0.001, -0.008, 9.655], [-1.576, 2.727, 9.879], [-3.149, 0.0, 10.107], [-0.128, 1.652, 10.566], [-3.221, 2.006, 10.601], [-1.376, 4.518, 10.592], [-3.209, -0.026, 12.672], [-0.003, 0.003, 12.747], [-1.634, 2.698, 13.876], [-3.979, -1.399, 15.163], [-3.997, 1.365, 15.088], [-1.593, -0.014, 14.955], [-1.625, 2.708, 17.49], [-0.293, -0.108, 17.189], [-2.971, 0.066, 17.155], [-3.992, -1.379, 19.106], [-1.642, -0.021, 19.44], [-4.0, 1.342, 19.296], [-1.635, 2.685, 21.147], [0.117, 0.173, 21.361], [-3.374, -0.225, 21.399]]}, "structure_relaxed_in_r2scan": {"lattice_angstrom": [[0.0, 5.448, 0.0], [-4.718, -2.724, 0.0], [1.742, -0.727, 38.046]], "species": ["Rh", "Rh", "Rh", "Y", "Rh", "Y", "N", "N", "N", "Ga", "Ga", "Ga", "N", "N", "N", "Al", "Al", "Al", "N", "N", "N", "Ga", "Ga", "Ga", "N", "N", "N", "Al", "Al", "Al", "N", "N", "N", "Ga", "Ga", "Ga", "N", "N", "N", "Al", "Al", "Al", "N", "N", "N", "Ga", "Ga", "Ga", "N", "N", "N", "Al", "Al", "Al", "N", "N", "N", "Ga", "Ga", "Ga", "Y", "Rh", "Y", "Rh", "Rh", "Rh", "Y", "Rh", "Rh", "Rh", "Rh", "Rh", "Y", "Rh", "Rh"], "cartesian_positions_angstrom": [[-0.951, 4.722, -14.738], [-3.316, 0.612, -14.765], [-0.945, 1.965, -14.468], [-3.289, 3.41, -13.363], [-1.979, 0.435, -12.478], [-0.152, 3.521, -12.163], [0.009, 5.423, -10.628], [-3.163, 0.019, -10.566], [-1.541, 2.744, -10.491], [-3.11, 1.846, -9.869], [0.007, 1.745, -9.842], [-1.603, -0.879, -9.834], [-3.14, 1.822, -7.901], [-4.7, -0.916, -7.895], [-1.564, -0.892, -7.885], [-1.563, 2.728, -7.326], [-3.138, 0.01, -7.31], [0.013, 5.448, -7.302], [-3.141, 0.004, -5.425], [0.007, 0.002, -5.42], [-1.566, 2.726, -5.434], [-4.714, -0.905, -4.753], [-1.568, 4.541, -4.755], [-3.137, 1.819, -4.753], [-4.718, -0.908, -2.798], [-1.573, 4.54, -2.798], [-3.145, 1.816, -2.798], [-3.145, 0.0, -2.226], [0.0, 0.0, -2.226], [-1.573, 2.724, -2.226], [-3.145, 0.0, -0.334], [0.0, 0.0, -0.334], [-1.573, 2.724, -0.334], [-4.718, -0.908, 0.334], [-1.573, 4.54, 0.334], [-3.145, 1.816, 0.334], [-4.718, -0.908, 2.3], [-1.573, 4.54, 2.3], [-3.145, 1.816, 2.3], [-3.145, 0.0, 2.872], [0.0, 0.0, 2.872], [-1.573, 2.724, 2.872], [-3.146, 0.001, 4.746], [-0.0, 0.002, 4.783], [-1.573, 2.726, 4.761], [-4.71, -0.887, 5.432], [-1.594, 4.54, 5.431], [-3.133, 1.801, 5.43], [-3.127, 1.791, 7.388], [-4.703, -0.874, 7.391], [-1.608, -0.906, 7.389], [-4.718, -2.722, 7.842], [-1.574, 2.728, 7.969], [-3.146, 0.006, 8.084], [0.002, -0.002, 9.651], [-1.575, 2.732, 9.865], [-3.148, 0.005, 10.112], [-0.138, 1.652, 10.59], [-3.219, 2.022, 10.62], [-1.368, 4.517, 10.6], [-3.191, -0.027, 12.65], [-0.003, 0.016, 12.78], [-1.614, 2.709, 13.78], [-3.967, -1.401, 15.17], [-3.992, 1.363, 15.055], [-1.593, 0.008, 14.964], [-1.668, 2.676, 17.407], [-0.265, -0.211, 17.152], [-3.028, 0.104, 17.131], [-4.038, -1.403, 19.042], [-1.646, -0.071, 19.376], [-4.016, 1.305, 19.288], [-1.653, 2.642, 21.072], [0.097, 0.167, 21.304], [-3.358, -0.278, 21.347]]}}], "notes_on_the_results": {"notes": ["at this strain the contact's ideal crystal is unstable, and distorts in the cell as it does in the bulk; the interface energy is rough, since a thin film needn't distort just as that bulk does, and each 0.03 eV an atom between them is worth about 0.2 J/m², or 20% of a typical 1 J/m²", "the search could add or remove atoms at the chemical potentials given, as if from a reservoir, and the interface energy includes what that gained; had the two crystals been their only source, with pure elements left over or the alloy's proportions shifted, the same cells would give 0.95 J/m², or less if those elements reacted in turn"]}, "run_times": ["structure search with the learned potential PET-MAD, 2 runs (75 to 206 atoms): 397 to 1,222 s each on 16 vCPUs (AMD EPYC).", "r²SCAN relaxation in our DFT code (75 atoms): 217 s on 16 vCPUs (AMD EPYC).", "r²SCAN single point in our DFT code (75 atoms): 357 s on 16 vCPUs (AMD EPYC).", "relaxation of the strained bulk contact with the learned potential PET-MAD (6 atoms): 18 s on 4 vCPUs (AMD EPYC).", "relaxations of a shaken bulk supercell with the learned potential PET-MAD (12 atoms): 19 s on 16 vCPUs (AMD EPYC).", "r²SCAN relaxation of a bulk supercell of the contact in our DFT code (12 atoms): 7 s on 16 vCPUs (AMD EPYC).", "r²SCAN single point of a bulk supercell of the contact in our DFT code, 2 runs (12 atoms): 15 to 17 s each on 16 vCPUs (AMD EPYC, Intel Xeon).", "r²SCAN single points of the bulk references in our DFT code (6 atoms): 13 s on 16 vCPUs (Intel Xeon)."]}